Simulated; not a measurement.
{"formula": "LaPdPtZn2", "space_group": "Imm2", "property": "relaxed structure and formation energy", "method": {"name": "r²SCAN", "program": "our DFT code", "known_error": "On alloys and other crystals with few anions or none in our tests, it missed measured formation enthalpies by 0.05 eV per atom and volumes by 1.5% on average. Its competing phases and elements may have used any of our builds. Put on one zero, their energies agreed within 0.13 meV per atom in nine of ten, but about one magnetic run in fifty ended in another state."}, "notes": ["A learned potential took the relaxation's first steps, and DFT finished it. No distortion of lower symmetry was looked for, except any that an order of spins or orbitals brings, so the crystal may be unstable against one.", "The values with spin–orbit coupling rest on a further run, with no atom moved. All the others leave it out. In our tests on six compounds, our DFT code and VASP differed by 0.01 eV per atom on average in the coupling's effect on the formation energy.", "The hull is built from a list of measured and predicted phases of these elements, in the same method. Most of those were relaxed by a learned potential and then loosely by DFT, which in a few left the potential's cell as it was.", "In our tests the cohesive energies of 22 transition metals missed by 0.4 eV per atom on average, and a compound carries its elements' errors in proportion.", "The states at the Fermi level are averaged over about 0.1 eV.", "A label such as Zn1 counts that element's sites, in the structure's order.", "The formation energy is relative to double hcp La, fcc Pd (ferromagnetic in r²SCAN, unlike the real metal; the moments lower that metal by about 10 meV per Pd atom), fcc Pt and hcp Zn.", "Our list of phases has no other structure of this formula, so none was compared."], "values": {"formation_energy_eV_per_atom": -0.724, "energy_above_hull_meV_per_atom": 99, "cohesive_energy_eV_per_atom": 4.06, "band_gap_eV": 0.0, "states_at_fermi_level_per_eV_per_atom": 0.48, "unenhanced_sommerfeld_coefficient_mJ_per_K2_per_mol_of_atoms": 1.13, "density_g_per_cm3": 9.86, "volume_Å3_per_atom": 19.24, "magnetic_order": "none", "formation_energy_with_spin_orbit_eV_per_atom": -0.709, "band_gap_with_spin_orbit_eV": 0.0, "states_at_fermi_level_with_spin_orbit_per_eV_per_atom": 0.49, "dimensions_of_bonding": 3, "is_polar": true, "nearest_neighbours_Å": {"Pd–Zn": 2.51, "Pt–Zn": 2.53, "Zn–Zn": 2.59, "La–Pt": 3.03}, "neighbours": {"La": "4 Pt at 3.03 Å, 8 Zn (4 at 3.24, 2 at 3.51 and 2 at 3.65 Å), 4 Pd (2 at 3.44 and 2 at 3.71 Å) and 2 La at 3.93 Å", "Pd": "6 Zn (2 at 2.51 and 4 at 2.86 Å), 2 Pt at 2.75 Å and 2 La at 3.44 Å", "Pt": "3 Zn (1 at 2.53 and 2 at 2.68 Å), 2 Pd at 2.75 Å and 4 La at 3.03 Å", "Zn1": "2 Pd at 2.51 Å, 1 Pt at 2.53 Å, 2 Zn at 2.59 Å and 4 La at 3.24 Å", "Zn2": "2 Zn at 2.59 Å, 2 Pt at 2.68 Å, 4 Pd at 2.86 Å and 4 La (2 at 3.51 and 2 at 3.65 Å)"}, "shortest_distances_of_other_pairs_Å": {"Pd–Pd": 3.93, "Pt–Pt": 3.93}, "lowest_mixture_of_other_formulas": [{"formula": "La3Pt4Zn4", "space_group": "Immm", "share_of_atoms": 0.55, "formation_energy_eV_per_atom": -0.963, "structure_is_from": "the Materials Project"}, {"formula": "PdZn", "space_group": "P4/mmm", "share_of_atoms": 0.193, "formation_energy_eV_per_atom": -0.596, "structure_is_from": "the Materials Project"}, {"formula": "LaPd2Zn3", "space_group": "P6/mmm", "share_of_atoms": 0.18, "formation_energy_eV_per_atom": -0.64, "structure_is_by_analogy": true}, {"formula": "La6Pd13Zn4", "space_group": "Im-3m", "share_of_atoms": 0.077, "formation_energy_eV_per_atom": -0.825, "structure_is_from": "the Materials Project"}], "energy_above_that_mixture_meV_per_atom": 99}, "structure": {"cell": {"a": 3.93, "b": 4.146, "c": 11.806}, "sites": [["La", "2a", 0, 0, 0], ["Pd", "2b", 0, 0.5, 0.2609], ["Pt", "2a", 0, 0, 0.4145], ["Zn", "2a", 0, 0, 0.629], ["Zn", "2b", 0, 0.5, 0.7601]], "relaxed_in": "r²SCAN", "before_relaxation": {"source": "a calculated one from the Alexandria database", "space_group": "Imm2", "cell": {"a": 3.938, "b": 4.115, "c": 12.14}, "sites": [["La", "2a", 0, 0, 0], ["Pd", "2b", 0, 0.5, 0.2625], ["Pt", "2a", 0, 0, 0.4179], ["Zn", "2a", 0, 0, 0.6286], ["Zn", "2b", 0, 0.5, 0.7635]]}}, "notes_on_the_results": {"notes": ["No lower state came from starting with parallel spins."]}, "run_times": {"relaxation_and_ground_state": ["The learned potential PET-MAD, first guess at the structure, which DFT may not use (5 atoms): 11 s on 4 vCPUs (Intel Xeon).", "Our DFT code, r²SCAN single point, 5 runs (5 atoms): from 5 s (432 k-points, light settings) to 31 s (432 k-points, spin-polarised, light settings) on 4 vCPUs, summing to 68 s.", "Our DFT code, r²SCAN relaxation (5 atoms, 392 k-points, 7 steps): 13 s on 4 vCPUs (AMD EPYC).", "Our DFT code, r²SCAN relaxation (5 atoms, 972 k-points, 5 steps): 16 s on 16 vCPUs (Intel Xeon).", "Our DFT code, r²SCAN single point with band energies (5 atoms, 480 k-points, bands at 363 k-points): 15 s on 4 vCPUs (AMD EPYC).", "Our DFT code, r²SCAN single point with density of states (5 atoms, 243 k-points, 1,944-point k-mesh for the density of states): 27 s on 4 vCPUs (Intel Xeon).", "Our DFT code, r²SCAN+SOC single point with density of states (5 atoms, 243 k-points, 1,944-point k-mesh for the density of states): 18 s on 16 vCPUs (AMD EPYC).", "Together these used 18 vCPU-minutes."]}}